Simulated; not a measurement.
{"film": "amorphous InGaZnO₄", "gas": "Kr", "method": "Plane-wave PAW DFT in VASP 6.6.1, at Γ, in fixed periodic cells with one neutral molecule or atom of the gas. The learned potential PET-MAD-S 1.6, with D3, proposed the sites and paths, and chose the optimiser's steps. Any structure here was then relaxed on r²SCAN+rVV10's own forces, with a cutoff of 400 eV and VASP's standard PAW datasets for most non-metals. Those settings also gave the vibrations, and leave multiple bonds such as N₂'s about 1% too long. Energies are single points at those structures, with more accurate datasets and a cutoff of 600 eV, in r²SCAN+rVV10, rev-vdW-DF2, PBE0-D3(BJ) and r²SCAN. The last lacks long-range dispersion, and any of them may prefer another site or path than the first's. Spin is assumed to be absent. Energies have no zero-point or thermal term, unless they say so.", "cells": "The film is modelled by 6 periodic cells, with no surface, which were chosen from 8 for a low energy and a wide gap. First the learned potential PET-MAD-S 1.6 quenched them from the melt at a median of about 60 K/ps, with springs to keep hot anions from pairing. r²SCAN, in an earlier build of our DFT code, then aged each by keeping whichever of over 100 local disturbances lowered it, and r²SCAN+rVV10 relaxed it to zero stress. This case tried 5 of them, with their atoms relaxed again in VASP.", "check_against_measurements": "This case has no verdict of its own. r²SCAN+rVV10's medians, with zero-point energy, were compared with measurements by marks that were set beforehand. For He, Ne, H₂, O₂, Ar and N₂ in plain, melt-quenched amorphous SiO₂ they're 0.07 eV from silica glass's heats of solution on average, and five bind too strongly. That passes the mark of 0.1 eV, but is 64% of their mean size, so it shows little more than that they're small. SiO₂ of ordinary density that was built by bond switching does the same.", "known_errors": "These are in r²SCAN+rVV10, with percentages of the values' mean size. A case's cells scatter by 0.12 eV (33%) on average, as a standard deviation, so a median of five is itself rough. In cells of 22 films, nearly all of light elements, eight k-points, relaxing at the final settings, or single points in a second code (our DFT code) each moved the value by at most 0.006 eV (under 2%) on average, as did eight copies of the cell with one molecule, in the learned potential. A harder search from another seed found a site more than 0.05 eV lower in 1 of 30 cells, by 0.38 eV (57% of that one).", "film_alone": {"atoms_in_a_cell": {"Ga": 15, "In": 15, "O": 60, "Zn": 15}, "density_g_per_cm3": 6.11, "median_gap_at_Γ_eV": {"r²SCAN+rVV10": 1.43, "rev-vdW-DF2": 0.98, "PBE0-D3(BJ)": 3.34, "r²SCAN": 1.48}}, "definitions": "A cell's energy of solution is that of moving one molecule or atom from the vacuum to the lowest site found in that cell, and is negative where it binds. The gas has to stay whole, with no new covalent bond, though it may bind to a metal's ion, and H₂O, NH₃, HF and H₂ to any cation. The potential relaxed it from dozens of starts in each cell, and r²SCAN+rVV10 from the lowest few of those. A real film also has rare sites that cells so small lack, which could hold the first of a gas more tightly. The gas's vibrations are harmonic, with the film held. One whose force constant is negative or under 0.05 eV/Å² is listed as soft, and is raised to that wherever it's used. The film's strain energy is that of its atoms as they stand, with the gas taken away, minus the relaxed film's. Two of the film's atoms count as bonded up to 0.33 Å beyond their covalent radii's sum, but not a metal to a metal, Si or Ge, nor two cations that only share an edge. A bond is listed as broken or made only if their distance also changes by more than 0.5 Å.", "cells_with_a_value": 5, "doubts": ["Some of these results are doubtful; see the notes after them."], "median_energy_of_solution_eV": {"r²SCAN+rVV10": 1.68, "rev-vdW-DF2": 1.92, "PBE0-D3(BJ)": 1.74, "r²SCAN": 2.1}, "methods_with_dispersion_agree": {"on_the_sign": true, "spread_eV": 0.24, "as_a_percent_of_r²SCAN+rVV10's": 14}, "r²SCAN+rVV10's_median_with_the_gas's_zero-point_energy_eV": 1.71, "by_cell": {"cell 1": {"energy_above_the_free_gas_eV": {"r²SCAN+rVV10": 1.84, "rev-vdW-DF2": 2.15, "PBE0-D3(BJ)": 1.85, "r²SCAN": 2.24}, "r²SCAN+rVV10": {"zero-point_energy_above_the_free_gas's_eV": 0.02, "gas's_wavenumbers_per_cm": [90, 140, 160], "nearest_contacts_Å": "Kr···O 2.70, Kr···O 2.75, Kr···O 2.88, Kr···O 2.92, Kr···Ga 2.97, Kr···In 2.98", "gas's_Bader_charge": 0.01, "from_its_centre_to_the_untouched_film's_nearest_atom_Å": 1.2, "film's_largest_move_Å": "In 1.85", "film's_strain_energy_eV": 0.98, "part_of_that_which_stays_once_the_film_is_relaxed_without_the_gas_eV": 0.38, "film's_bonds_changed": {"broken": {"In–O": 4, "Zn–O": 1}, "made": {"In–O": 3, "Zn–O": 2}}, "film's_atoms_within_4_Å_of_that_centre": "O 1.35 1.61 -1.70; O 1.08 -2.45 -0.65; O -2.13 0.60 1.84; O -2.83 -0.38 -0.60; Ga -2.52 -1.10 1.12; In -0.61 2.28 1.82; O 1.90 -0.59 2.25; O -1.75 2.54 0.10; In 2.22 -0.22 -2.24; O -1.31 -2.27 1.78; O 1.46 2.66 0.92; In 2.55 -1.96 0.80; Zn 2.34 1.26 2.04; Ga -3.17 1.40 -0.04; Ga 0.17 -2.71 -2.22; O -1.43 1.20 -3.06; O 0.70 -1.19 -3.32; O -1.64 -2.24 -2.32; Ga 0.11 2.16 -2.95; O 3.56 -0.77 -0.70; In -0.36 -3.67 0.59; Ga 2.28 2.96 -0.86; O 0.84 1.82 3.40"}}, "cell 2": {"energy_above_the_free_gas_eV": {"r²SCAN+rVV10": 2.18, "rev-vdW-DF2": 2.47, "PBE0-D3(BJ)": 2.18, "r²SCAN": 2.59}, "r²SCAN+rVV10": {"zero-point_energy_above_the_free_gas's_eV": 0.03, "gas's_wavenumbers_per_cm": [100, 130, 190], "nearest_contacts_Å": "Kr···O 2.74, Kr···O 2.77, Kr···Zn 2.78, Kr···O 2.78, Kr···Zn 2.85, Kr···O 2.89", "gas's_Bader_charge": 0.01, "from_its_centre_to_the_untouched_film's_nearest_atom_Å": 2.09, "film's_largest_move_Å": "Zn 0.97", "film's_strain_energy_eV": 1.13, "part_of_that_which_stays_once_the_film_is_relaxed_without_the_gas_eV": 0.07, "film's_bonds_changed": {"broken": {"In–O": 2, "Zn–O": 1}, "made": {"In–O": 1, "Zn–O": 1}}, "film's_atoms_within_4_Å_of_that_centre": "O 2.31 1.46 0.24; O 0.39 -2.24 -1.58; Zn -0.06 -2.77 0.20; O -0.57 2.22 1.57; Zn 0.85 2.69 0.44; O 1.21 0.18 2.62; Zn 1.98 -1.11 -1.80; O -2.81 0.14 -0.96; In -1.62 -1.23 -2.20; O -1.65 -2.25 1.07; Zn -2.84 0.02 0.99; O 0.30 2.70 -1.48; O -1.89 0.07 2.67; Ga 0.81 1.53 -2.80; Ga -0.32 1.15 3.10; O -0.59 0.39 -3.26; Ga 2.89 0.74 1.83; O 2.28 0.49 -2.69; O 1.41 -2.87 1.67; Zn -1.44 -1.96 2.87; O 3.43 -1.51 -0.52"}}, "cell 3": {"energy_above_the_free_gas_eV": {"r²SCAN+rVV10": 1.03, "rev-vdW-DF2": 1.3, "PBE0-D3(BJ)": 1.08, "r²SCAN": 1.44}, "r²SCAN+rVV10": {"zero-point_energy_above_the_free_gas's_eV": 0.02, "gas's_wavenumbers_per_cm": [70, 120, 170], "nearest_contacts_Å": "Kr···Zn 2.74, Kr···O 2.81, Kr···O 2.87, Kr···O 2.89, Kr···Ga 2.91, Kr···Zn 3.01", "gas's_Bader_charge": 0.01, "from_its_centre_to_the_untouched_film's_nearest_atom_Å": 2.12, "film's_largest_move_Å": "O 1.03", "film's_strain_energy_eV": 0.45, "part_of_that_which_stays_once_the_film_is_relaxed_without_the_gas_eV": 0.11, "film's_bonds_changed": {"made": {"Ga–O": 1}}, "film's_atoms_within_4_Å_of_that_centre": "Zn 0.04 -1.92 -1.95; O 2.03 1.93 -0.19; O -0.37 -2.40 1.54; O -0.32 2.77 0.75; Ga -2.06 -1.90 0.76; Zn 1.90 1.20 -2.01; O -1.71 -2.23 -1.09; O 1.61 -0.69 -2.48; O -1.99 -0.67 2.32; O -1.47 0.44 -2.73; In 1.32 2.19 1.88; O -3.23 -0.44 0.12; O 0.98 0.45 3.12; Ga -2.86 0.86 1.71; O 3.37 -0.95 -0.24; In -3.09 0.98 -1.43; Ga 0.66 3.46 -0.68; In -0.22 -1.28 3.37; O 0.61 2.65 -2.41; O 0.50 -3.63 -0.99; O -3.15 2.22 0.41; Ga 0.65 -3.76 0.87; Zn 3.74 1.19 0.46; Ga -1.05 2.21 -3.13"}}, "cell 4": {"energy_above_the_free_gas_eV": {"r²SCAN+rVV10": 1.59, "rev-vdW-DF2": 1.84, "PBE0-D3(BJ)": 1.69, "r²SCAN": 2.02}, "r²SCAN+rVV10": {"zero-point_energy_above_the_free_gas's_eV": 0.03, "gas's_wavenumbers_per_cm": [110, 150, 170], "nearest_contacts_Å": "Kr···O 2.75, Kr···O 2.78, Kr···O 2.86, Kr···In 2.88, Kr···O 2.88, Kr···O 2.92", "gas's_Bader_charge": 0.01, "from_its_centre_to_the_untouched_film's_nearest_atom_Å": 1.67, "film's_largest_move_Å": "Zn 1.91", "film's_strain_energy_eV": 0.52, "film's_bonds_changed": {"broken": {"Ga–O": 1, "In–O": 2, "Zn–O": 4}, "made": {"Ga–O": 2, "In–O": 1, "Zn–O": 4}}, "film's_atoms_within_4_Å_of_that_centre": "O 1.75 1.91 0.91; O -2.35 0.72 -1.30; O -1.48 -1.83 1.63; In -2.63 -1.13 -0.27; O 1.64 -1.31 -1.98; O 1.96 -1.62 1.42; O 0.21 0.61 2.87; Ga 0.79 2.84 -0.36; O 0.84 2.00 -2.09; Zn -0.99 1.56 -2.45; O -1.42 -2.44 -1.48; Zn 2.66 -1.78 -0.39; Ga -1.31 -0.44 2.93; Zn 0.29 -2.73 1.73; In 2.25 0.39 2.37; Ga -0.02 -1.96 -2.65; O -0.91 -0.33 -3.21; In 2.15 0.46 -2.92"}}, "cell 5": {"energy_above_the_free_gas_eV": {"r²SCAN+rVV10": 1.68, "rev-vdW-DF2": 1.92, "PBE0-D3(BJ)": 1.74, "r²SCAN": 2.1}, "r²SCAN+rVV10": {"zero-point_energy_above_the_free_gas's_eV": 0.03, "gas's_wavenumbers_per_cm": [110, 130, 170], "nearest_contacts_Å": "Kr···Zn 2.65, Kr···O 2.72, Kr···O 2.80, Kr···O 2.89, Kr···O 2.93, Kr···O 2.95", "gas's_Bader_charge": 0.02, "from_its_centre_to_the_untouched_film's_nearest_atom_Å": 2.27, "film's_largest_move_Å": "In 1.11", "film's_strain_energy_eV": 0.83, "film's_bonds_changed": {"broken": {"Ga–O": 1, "In–O": 1}, "made": {"In–O": 1}}, "film's_atoms_within_4_Å_of_that_centre": "Zn 1.11 0.92 -2.22; O 2.16 1.51 -0.70; O 0.31 -2.76 0.35; O 0.81 -0.68 2.69; O -2.66 -0.81 -0.93; O -0.97 2.58 -1.06; In -1.73 -2.40 0.08; O -0.44 1.74 2.45; Zn -1.04 -0.21 2.99; Ga 1.25 -2.25 1.89; In -1.66 2.55 0.99; O -2.35 -1.23 1.88; In -2.34 1.17 -2.00; O -0.71 0.44 -3.20; O 2.95 -1.16 -0.98; In 1.75 1.18 2.81; O 0.25 -2.44 -2.55; Ga 3.58 0.39 -0.18; O -3.27 1.71 -0.10; O 3.34 0.39 1.73; Zn 2.17 -1.92 -2.51; In -3.80 -0.04 0.85"}}}, "notes_on_the_results": {"doubts": ["At cell 4's lowest site, the film's relaxation with the gas taken out failed, so that energy may include a settling of the film's own."]}, "run_times": ["r²SCAN+rVV10 relaxation and vibrations of the free gas, in VASP (1 atoms): 47 s on 16 vCPUs (AMD EPYC).", "single points in r²SCAN+rVV10, then rev-vdW-DF2, then r²SCAN, then PBE0-D3(BJ), in VASP, 16 runs (1 to 106 atoms): 177 to 18,451 s each on 16 vCPUs (AMD EPYC, Intel Xeon).", "r²SCAN+rVV10 relaxation of the film alone, in VASP, 14 runs (105 atoms): 602 to 11,153 s each on 16 vCPUs (AMD EPYC, Intel Xeon).", "the search for sites and paths with the learned potential PET-MAD-S 1.6, 5 runs (106 atoms): 9,225 to 11,389 s each on 16 vCPUs (AMD EPYC).", "r²SCAN+rVV10 relaxation of the gas at a site, in VASP, 12 runs (106 atoms): 551 to 1,795 s each on 16 vCPUs (AMD EPYC, Intel Xeon).", "r²SCAN+rVV10 search for the saddle at a top, in VASP, 49 runs (106 atoms): 1,019 to 14,704 s each on 16 vCPUs (AMD EPYC, Intel Xeon).", "r²SCAN+rVV10 relaxations from both sides of the highest top, in VASP, 5 runs (106 atoms): 4,484 to 9,157 s each on 16 vCPUs (AMD EPYC).", "single points in r²SCAN+rVV10, in VASP, 10 runs (105 atoms): 1,498 to 4,015 s each on 16 vCPUs (AMD EPYC, Intel Xeon).", "r²SCAN+rVV10 vibrations of the gas in the held film, in VASP, 10 runs (106 atoms): 1,065 to 4,011 s each on 16 vCPUs (AMD EPYC, Intel Xeon).", "r²SCAN+rVV10 second search for a saddle, with the electrons converged to 1e-7 eV, in VASP, 8 runs (106 atoms): 1,881 to 8,589 s each on 16 vCPUs (AMD EPYC, Intel Xeon).", "a relaxation of the film alone, in VASP, with no result: 2,516 s on 16 vCPUs (AMD EPYC)."]}